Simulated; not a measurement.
{"molecule": "Sn(dmamp)", "what": "The cross section and rate for the ionisation of (1-dimethylamino-2-methyl-2-propoxo)tin by electrons, with its polarisability, in the gas", "formula": "C6H14NOSn", "ligands": {"dmamp": "1-dimethylamino-2-methyl-2-propoxo"}, "about": "Each species is calculated as one molecule in vacuum, in its lowest form found. Molecules are chosen to fill series, and some have never been made.", "series": ["The ions of M(dmamp), in the gas", "The ions of SnX, in the gas"], "method": {"structure": "The lowest form found of the neutral, a doublet, from starts that the learned potential OrbMol-v2 proposed. It was relaxed in ωB97X-D3(BJ), in PySCF.", "cross_section": "The binary-encounter-Bethe (BEB) model of Kim and Rudd (Phys. Rev. A 50, 3954), a formula with no fitted constant, on the binding and kinetic energies of Hartree–Fock orbitals from PySCF 2.15.1. Those are in def2-TZVP. The level with the largest share (95%) of the orbital that ωB97X-D3(BJ)'s ion lacks is moved to ωB97M-V's vertical ionisation energy, as is any that lies above that, and the others keep Hartree–Fock's energies, which are often too deep. The rates depend strongly on those levels, so they're rougher than the peak. It's the total over all the ions that a collision gives, but leaves out excitation followed by autoionisation. Orbitals of like energies are listed together. Atoms beyond Ne have that basis uncontracted, and SBKJC core potentials, after Huo and Kim (Chem. Phys. Lett. 319, 576). Ionisation from those cores is left out.", "on_G₀W₀'s_levels": "The same sum, on ωB97X-D3(BJ)'s orbitals in that basis, with their binding energies from PySCF's G₀W₀ (density-fitted, by analytic continuation), and with no level moved. Each estimates a band of the photoelectron spectrum, without spin–orbit coupling, though beyond about 20 eV a real band often breaks up into satellites. Levels that DFT puts deeper than 40 eV only keep DFT's energies, and are marked so. A level's make-up is Löwdin's, in the free atoms' orbitals. Each spin has levels of its own, which only roughly stand for the ion's multiplets.", "dipole_and_polarisability": "ωB97M-V without its VV10 term, in PySCF, with all electrons in x2c-TZVPPall and diffuse functions. The polarisability is the electronic part alone, from the dipole in small static fields."}, "checks_against_measurements": ["On 13 measured peak cross sections of main-group molecules (etchants, CO2 and halides of Si, Ga, Ge and Sn), BEB on Hartree–Fock's levels is off by a mean of 1.54 Å² (20.6%), and it misses the limits that were set beforehand (20% in values, 50% in their differences, and 85% of those with the right sign). Its mean signed error is -9.8%, and its largest is 3.71 Å². Its differences between related molecules are 38% off, and 10 of the 11 that are clearly not zero have the right sign. On those 13, BEB on G₀W₀'s levels is off by 22.7%, and misses the limits too. On 7 more (alcohols, oxides of nitrogen and C2H2), which are too few to judge, the two are off by 12.5% and 20.6%, or 16.1% and 19.5% with a rough value for SiMe4.", "The rates, and the cross sections away from the peak, aren't checked.", "On 240 measured photoelectron bands up to 20 eV, of 50 small closed-shell molecules with no metal (matched in order), G₀W₀ is off by a mean of 0.24 eV (1.6%) and at most 1.0 eV, which passes the limit of 3% that was set beforehand. On 58 measured first bands of closed shells, many with heavy atoms, G₀W₀ is off by a mean of 0.15 eV (1.3%) and at most 0.5 eV, which passes the limit of 3% that was set beforehand. Radicals' aren't checked.", "On 16 measured polarisabilities (of hydrides, halides, three metallocenes and OsO4), ωB97M-V is off by a mean of 0.31 Å³ (3.6%), which passes the limit of 6% that was set beforehand, as do its trends. It had no case like this one, so this counts as unchecked."], "vertical_ionisation_energy_eV": {"ωB97M-V": 5.47, "PBE0-D3(BJ)": 5.46, "r²SCAN-D4": 5.5, "B2GP-PLYP-D3(BJ)": 5.38}, "Hartree–Fock_orbitals_[binding_eV,kinetic_eV,electrons]": [[5.9, 12.3, 1, "moved to the ionisation energy"], [9.0, 23.6, 1], [9.8, 32.2, 1], [10.7, 52.7, 1], [11.0, 50.8, 1], [11.4, 50.0, 2], [12.2, 36.6, 1], [12.6, 35.2, 1], [13.4, 37.8, 3], [13.5, 40.0, 1], [14.0, 32.7, 3], [14.3, 27.5, 1], [14.8, 31.1, 4], [15.4, 31.1, 2], [15.7, 28.4, 2], [15.9, 31.7, 2], [16.5, 31.1, 4], [18.1, 31.6, 4], [18.9, 27.8, 2], [20.3, 39.7, 2], [23.0, 38.7, 2], [25.2, 34.9, 2], [26.2, 37.2, 2], [26.8, 36.6, 2], [28.3, 42.1, 2], [34.3, 53.4, 2], [35.3, 58.3, 2], [306.2, 436.0, 12], [424.9, 602.0, 2], [557.6, 794.5, 2]], "BEB_cross_section_Å²": {"8 eV": 1.22, "10 eV": 2.05, "12 eV": 3.03, "15 eV": 4.94, "20 eV": 9.49, "30 eV": 16.4, "50 eV": 22.1, "70 eV": 23.2, "100 eV": 22.4, "200 eV": 17.7, "500 eV": 10.3, "1000 eV": 6.25}, "its_peak": {"eV": 72, "Å²": 23.2}, "BEB_rate_coefficient_for_Maxwellian_electrons_m³_per_s": {"kT = 2 eV": {"value": 2.8e-15, "with_the_methods'_highest_and_lowest_ionisation_energies": [2.7e-15, 3e-15]}, "kT = 3 eV": {"value": 1.1e-14, "with_the_methods'_highest_and_lowest_ionisation_energies": [1.1e-14, 1.1e-14]}, "kT = 5 eV": {"value": 4.4e-14, "with_the_methods'_highest_and_lowest_ionisation_energies": [4.4e-14, 4.5e-14]}, "kT = 10 eV": {"value": 1.8e-13, "with_the_methods'_highest_and_lowest_ionisation_energies": [1.8e-13, 1.8e-13]}}, "on_G₀W₀'s_levels": {"G₀W₀_levels_[binding_eV,kinetic_eV,electrons,make-up]": [[5.6, 14.1, 1, "90% Sn 5p"], [8.7, 33.4, 1, "29% Sn 5s, 27% O 2p"], [9.1, 39.1, 1, "36% O 2p"], [9.2, 55.1, 1, "70% O 2p"], [9.5, 54.3, 1, "67% O 2p"], [10.0, 50.5, 1, "36% O 2p, 31% N 2p"], [10.1, 48.7, 1, "38% N 2p, 28% O 2p"], [11.4, 36.5, 1, "33% C 2p"], [11.7, 36.6, 1, "37% C 2p"], [12.3, 37.4, 3, "55% C 2p, 27% H 1s"], [12.3, 39.9, 1, "48% C 2p, 24% H 1s"], [13.0, 33.3, 2, "55% C 2p, 34% H 1s"], [13.4, 28.4, 2, "48% C 2p, 32% H 1s"], [13.8, 31.2, 4, "52% C 2p, 32% H 1s"], [14.3, 31.7, 2, "55% C 2p, 28% H 1s"], [14.7, 30.2, 4, "58% C 2p, 30% H 1s"], [15.2, 31.0, 4, "57% C 2p, 24% H 1s"], [16.7, 32.8, 4, "48% C 2p, 21% H 1s"], [17.1, 27.4, 2, "41% C 2p, 22% N 2p"], [18.1, 40.2, 2, "35% C 2p"], [20.5, 39.5, 2, "32% H 1s, 26% C 2s"], [22.2, 35.6, 2, "47% C 2s, 32% H 1s"], [23.0, 38.2, 2, "45% C 2s, 26% H 1s"], [23.7, 37.6, 2, "46% C 2s, 30% H 1s"], [24.4, 44.1, 2, "46% C 2s"], [28.9, 60.0, 2, "36% O 2s"], [29.7, 51.3, 2, "26% C 2s, 26% N 2s"], [280.2, 435.5, 12, "99% C 1s", "DFT's"], [393.7, 601.4, 2, "100% N 1s", "DFT's"], [521.3, 793.8, 2, "100% O 1s", "DFT's"]], "BEB_cross_section_Å²": {"8 eV": 1.04, "10 eV": 1.97, "12 eV": 3.24, "15 eV": 5.84, "20 eV": 11.4, "30 eV": 19.3, "50 eV": 25.3, "70 eV": 26.4, "100 eV": 25.3, "200 eV": 19.8, "500 eV": 11.5, "1000 eV": 6.93}, "its_peak": {"eV": 70, "Å²": 26.4}, "BEB_rate_coefficient_for_Maxwellian_electrons_m³_per_s": {"kT = 2 eV": 2.7e-15, "kT = 3 eV": 1.2e-14, "kT = 5 eV": 5e-14, "kT = 10 eV": 2.1e-13}, "agreement": "Its first level, at 5.58 eV, is 2% above ωB97M-V's vertical ionisation energy without its spin–orbit shift. Its peak is 14% above that on Hartree–Fock's levels, and its rate at kT = 3 eV is 5% above theirs."}, "in_ωB97M-V": {"dipole_moment_D": 4.57, "mean_polarisability_Å³": 20.6}, "atoms_in_ωB97X-D3(BJ)_Å": "Sn 0.000 0.000 0.000; O -0.440 1.983 0.029; C -0.158 2.676 1.219; C -0.897 4.019 1.187; C 1.352 2.932 1.347; C -0.738 1.851 2.396; N -0.365 0.418 2.349; C 0.837 0.121 3.141; C -1.472 -0.437 2.805; H -1.977 3.855 1.049; H -0.738 4.596 2.113; H -0.533 4.614 0.336; H 1.667 3.611 0.541; H 1.924 2.000 1.220; H 1.617 3.390 2.314; H -0.461 2.281 3.375; H -1.831 1.902 2.301; H 1.133 -0.926 2.980; H 0.645 0.277 4.219; H 1.667 0.764 2.830; H -2.354 -0.266 2.173; H -1.730 -0.229 3.860; H -1.180 -1.493 2.714", "run_times": ["ωB97X-D3(BJ) relaxations of a neutral species, with its vibrations, and its single points in four functionals and with spin–orbit coupling, and its ions at that structure, its Hartree–Fock orbitals and its dipole in small fields, in PySCF (23 atoms): 2,088 s on 8 vCPUs (AMD EPYC).", "ωB97X-D3(BJ) single points of a neutral and its cation, with the neutral's Hartree–Fock orbitals and G0W0 levels, in PySCF (23 atoms): 387 s on 8 vCPUs (Intel Xeon)."]}